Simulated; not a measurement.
{"formula": "NbNi12Ga3", "space_group": "P4/mmm", "property": "orbital make-up of the electronic states", "method": {"name": "r²SCAN, with Löwdin's projections of the states", "program": "our DFT code", "known_error": "In our tests on 61 crystals, our DFT code and VASP agreed within 0.05 eV on a centre and 1 point on a share nine times in ten, but another choice of orbitals often changes a share by 10 to 60% of itself, and typically moves a centre by 0.1 eV, or by 0.3 for an early metal's d and 0.7 for a metal's p."}, "notes": ["Our DFT code projects the states on free atoms' orbitals, made orthogonal by Löwdin's method, and our own script averages over energy, so counts and shares are approximate.", "A shell's centre is the mean energy of the middle 80% of its filled states, over all its element's atoms, and its marks are the means around their 10% and 90% points. Its count includes its share of the bonds, so a formally empty shell has one too.", "Energies are from the Fermi level, and states are counted down to −12 eV, or −17 for Nb 4d, Ga 4s and Ga 4p. A shell may have gaps between its marks, so its centre is a mean and needn't be a level. Weight in a distant band can pull a mark far out, and the centre too.", "Densities of states are of both spins, and are converged to about 5%, except beside narrow peaks and in dips. Those at the Fermi level are averaged over about 0.1 eV, so beside a steep edge they take in its tail.", "The rest of the states lies in shells that aren't named, such as most elements' outer s, or in no orbital, as between the atoms. Most metals' empty p shells aren't projected on, so their neighbours' counts and shares take in part of that weight."], "caution": "The crystal's structure or ground state is in some doubt; see the notes after the results.", "values": {"filled_shells": {"Nb 4d": {"electrons_per_atom": 4.4, "centre_eV": -3.58, "lower_mark_eV": -5.3, "upper_mark_eV": -1.3}, "Ni 3d": {"electrons_per_atom": 8.8, "centre_eV": -2.01, "lower_mark_eV": -3.8, "upper_mark_eV": -0.7}, "Ga 4s": {"electrons_per_atom": 1.3, "centre_eV": -7.44, "lower_mark_eV": -9.8, "upper_mark_eV": -2.3}, "Ga 4p": {"electrons_per_atom": 2.5, "centre_eV": -4.32, "lower_mark_eV": -7.4, "upper_mark_eV": -1.8}}, "states_at_the_fermi_level_per_eV_per_atom": 0.49, "mean_states_per_eV_per_atom_in_ranges_from_the_fermi_level": {"−1.5 to 0 eV": 1.82, "−0.3 to 0 eV": 0.61, "0 to 0.3 eV": 0.41, "0 to 1.5 eV": 0.55}, "shares_at_the_fermi_level_percent": {"Ni 3d": 86, "Ga 4p": 4, "Nb 4d": 3, "Ga 4s": 2, "the rest": 6}, "states_at_the_fermi_level_per_eV_per_atom_of_its_element": {"Nb 4d": 0.22, "Ni 3d": 0.57, "Ga 4s": 0.054, "Ga 4p": 0.097}}, "structure": {"cell": {"a": 3.576, "c": 14.137}, "sites": [["Nb", "1a", 0, 0, 0], ["Ni", "1c", 0.5, 0.5, 0], ["Ni", "1d", 0.5, 0.5, 0.5], ["Ni", "2h", 0.5, 0.5, 0.2529], ["Ni", "4i", 0, 0.5, 0.1287], ["Ni", "4i", 0, 0.5, 0.3768], ["Ga", "1b", 0, 0, 0.5], ["Ga", "2g", 0, 0, 0.2551]], "relaxed_in": "r²SCAN", "starting_structure": "a calculated one from the Materials Project"}, "ground_state": {"method": "r²SCAN", "program": "our DFT code", "energy_above_hull_meV_per_atom": 0, "magnetic_order": "ferromagnetic", "kind_of_order_is_decided_in_this_method": false}, "notes_on_the_results": {"notes": ["Within 1.5 eV of the Fermi level the density of states, per eV and atom and averaged over about 0.1 eV, is highest (2.73) at −1.20 eV. Within 1.5 eV of the Fermi level it is lowest (0.26) at +0.45 eV.", "The remaining notes are on the crystal's structure and ground state.", "The magnetic order is undecided, since the lowest states are too close to rank with confidence. DFT often gives a metal weak moments that the real one lacks, so this one's may not be real."]}, "run_times": {"this_property": ["Our DFT code, r²SCAN single point with density of states (16 atoms, 300 k-points, 1,620-point k-mesh for the density of states, spin-polarised): 67 s on 16 vCPUs (AMD EPYC)."]}}